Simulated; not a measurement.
{"formula": "C12H6N4O2Zn", "space_group": "Pc", "property": "electric field gradients and quadrupole couplings", "method": {"name": "r²SCAN+rVV10", "program": "dft", "known_error": "In our tests on 74 crystals, 83 quadrupole couplings of various elements lay typically 10% from the measured ones, and within 25% four times in five, though small ones can be far off."}, "notes": ["The gradients are for atoms at rest. Vzz is the tensor's principal value of largest size. A coupling is the size of eQVzz/h, for the isotope's tabulated quadrupole moment Q (Stone, IAEA, INDC(NDS)-0833, 2021). A site's number counts its element's sites in the structure's order.", "Our tests had no ²H, and no ¹⁴N in a molecule. Where water or a CH₃, NH₃ or NH₄ group turns, a measured coupling is an average, and can be far smaller.", "The remaining notes are on the crystal's structure and ground state.", "The gap in r²SCAN+rVV10 is typically 20 to 30% too narrow, by our tests."], "caution": "Some of these results are doubtful; see the notes after them.", "values": {"sites": {"Zn": {"Vzz_1e21_V_per_m2": -3.53, "asymmetry": 0.67, "isotope": "67Zn", "quadrupole_coupling_size_MHz": 10.4, "highest_NQR_line_MHz": 2.91}, "C1": {"Vzz_1e21_V_per_m2": -1.96, "asymmetry": 0.8}, "C2": {"Vzz_1e21_V_per_m2": 2.87, "asymmetry": 0.05}, "C3": {"Vzz_1e21_V_per_m2": 2.79, "asymmetry": 0.3}, "C4": {"Vzz_1e21_V_per_m2": -1.97, "asymmetry": 0.93}, "C5": {"Vzz_1e21_V_per_m2": 3.01, "asymmetry": 0.07}, "C6": {"Vzz_1e21_V_per_m2": 3.06, "asymmetry": 0.26}, "C7": {"Vzz_1e21_V_per_m2": 2.68, "asymmetry": 0.36}, "C8": {"Vzz_1e21_V_per_m2": 2.87, "asymmetry": 0.08}, "C9": {"Vzz_1e21_V_per_m2": 2.16, "asymmetry": 0.64}, "C10": {"Vzz_1e21_V_per_m2": 3.23, "asymmetry": 0.18}, "C11": {"Vzz_1e21_V_per_m2": 3.2, "asymmetry": 0.1}, "C12": {"Vzz_1e21_V_per_m2": 3.88, "asymmetry": 0.51}, "O1": {"Vzz_1e21_V_per_m2": -11.5, "asymmetry": 0.96, "isotope": "17O", "quadrupole_coupling_size_MHz": 7.1, "highest_NQR_line_MHz": 1.89}, "O2": {"Vzz_1e21_V_per_m2": -11.8, "asymmetry": 0.79, "isotope": "17O", "quadrupole_coupling_size_MHz": 7.28, "highest_NQR_line_MHz": 1.99}, "N1": {"Vzz_1e21_V_per_m2": -9.43, "asymmetry": 0.44, "Vzz_axis": "at 50° to its shortest bond (to N)", "isotope": "14N", "quadrupole_coupling_size_MHz": 4.66, "highest_NQR_line_MHz": 4.01}, "N2": {"Vzz_1e21_V_per_m2": -9.4, "asymmetry": 0.5, "Vzz_axis": "at 49° to its shortest bond (to N)", "isotope": "14N", "quadrupole_coupling_size_MHz": 4.65, "highest_NQR_line_MHz": 4.06}, "N3": {"Vzz_1e21_V_per_m2": 5.67, "asymmetry": 0.61, "Vzz_axis": "at 49° to its shortest bond (to C)", "isotope": "14N", "quadrupole_coupling_size_MHz": 2.8, "highest_NQR_line_MHz": 2.53}, "N4": {"Vzz_1e21_V_per_m2": 5.66, "asymmetry": 0.61, "Vzz_axis": "at 49° to its shortest bond (to C)", "isotope": "14N", "quadrupole_coupling_size_MHz": 2.8, "highest_NQR_line_MHz": 2.53}, "H1": {"Vzz_1e21_V_per_m2": 2.87, "asymmetry": 0.07, "isotope": "2H", "quadrupole_coupling_size_MHz": 0.198, "highest_NQR_line_MHz": 0.152}, "H2": {"Vzz_1e21_V_per_m2": 2.87, "asymmetry": 0.06, "isotope": "2H", "quadrupole_coupling_size_MHz": 0.199, "highest_NQR_line_MHz": 0.152}, "H3": {"Vzz_1e21_V_per_m2": 2.82, "asymmetry": 0.06, "isotope": "2H", "quadrupole_coupling_size_MHz": 0.195, "highest_NQR_line_MHz": 0.149}, "H4": {"Vzz_1e21_V_per_m2": 2.81, "asymmetry": 0.05, "isotope": "2H", "quadrupole_coupling_size_MHz": 0.194, "highest_NQR_line_MHz": 0.148}, "H5": {"Vzz_1e21_V_per_m2": 2.87, "asymmetry": 0.06, "isotope": "2H", "quadrupole_coupling_size_MHz": 0.199, "highest_NQR_line_MHz": 0.152}, "H6": {"Vzz_1e21_V_per_m2": 2.78, "asymmetry": 0.08, "isotope": "2H", "quadrupole_coupling_size_MHz": 0.192, "highest_NQR_line_MHz": 0.148}}}, "structure": {"cell": {"a": 4.766, "b": 10.628, "c": 10.413, "beta": 100.11}, "sites": [["Zn", "2a", -0.0048, 0.1453, -0.0009], ["C", "2a", 0.0223, 0.041, 0.7297], ["C", "2a", 0.0879, 0.7317, 0.2223], ["C", "2a", 0.1439, 0.5015, 0.2208], ["C", "2a", 0.1538, 0.1503, 0.6805], ["C", "2a", 0.2046, 0.3774, 0.6764], ["C", "2a", 0.2509, 0.3965, 0.1707], ["C", "2a", 0.3404, 0.1382, 0.5892], ["C", "2a", 0.3864, 0.6348, 0.0817], ["C", "2a", 0.4247, 0.4079, 0.0743], ["C", "2a", 0.4509, 0.2434, 0.5403], ["C", "2a", 0.4966, 0.475, 0.5332], ["C", "2a", 0.5352, 0.2932, 0.0195], ["O", "2a", 0.398, 0.1908, 0.0115], ["O", "2a", 0.7757, 0.301, 0.9837], ["N", "2a", 0.8126, 0.0776, 0.3524], ["N", "2a", 0.83, 0.1407, 0.2488], ["N", "2a", 0.9311, 0.0364, 0.8442], ["N", "2a", 0.9605, 0.0691, 0.1692], ["H", "2a", 0.0107, 0.4934, 0.2949], ["H", "2a", 0.2059, 0.3041, 0.2061], ["H", "2a", 0.3986, 0.0457, 0.5583], ["H", "2a", 0.5924, 0.233, 0.4701], ["H", "2a", 0.6355, 0.4672, 0.4616], ["H", "2a", 0.9368, 0.2796, 0.788]], "relaxed_in": "r²SCAN+rVV10", "starting_structure": "a measured one from the Crystallography Open Database"}, "ground_state": {"method": "r²SCAN+rVV10", "program": "dft", "energy_above_hull_meV_per_atom": 232, "magnetic_order": "none"}, "notes_on_the_results": {"notes": ["By Löwdin's projections, N1's p orbital along the axis of Vzz holds 1.48 electrons, and the two across it 1.05 each on average; N2's p orbital along the axis of Vzz holds 1.49 electrons, and the two across it 1.05 each on average; N3's p orbital along the axis of Vzz holds 1.06 electrons, and the two across it 1.44 each on average. These counts move charge from anions to cations, so they compare only between sites with like neighbours, and to about 0.03 electron. In our tests such counts followed large changes of a gradient, but not always those of about 10%.", "Where the asymmetry is near 1, Vzz's sign and axis say little."]}, "run_times": {"this_property": ["r²SCAN+rVV10 single point with electric field gradients (50 atoms, 84 k-points): 43 s on 16 vCPUs (AMD EPYC).", "r²SCAN+rVV10 single point (50 atoms, 84 k-points): 46 s on 16 vCPUs (AMD EPYC).", "Together these used 24 vCPU-minutes."]}}